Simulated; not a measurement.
{"formula": "Zr2BBr2", "space_group": "R-3m", "property": "Bader charges", "method": {"name": "r²SCAN+rVV10, with Bader's analysis of the density", "program": "our DFT code", "known_error": "In our tests on over 100 crystals, our DFT code's and VASP's mean charges of an element differed by 0.01 e in the median, and by about 0.3 e at most, in perchlorates, where our DFT code's match a calculation with all the electrons."}, "notes": ["A Bader charge is not an oxidation state: in a salt it's usually smaller, and in an alloy it also counts how the atoms share the space.", "Our own script averages the atoms' charges, and gives any maximum of the density on a bond between two like atoms of a non-metal or metalloid to those atoms.", "Electrons between the atoms, as in an electride, count as an atom's unless the density has a maximum there."], "structure": {"cell": {"a": 3.568, "c": 28.635}, "sites": [["Zr", "6c", 0, 0, 0.3776], ["B", "3a", 0, 0, 0], ["Br", "6c", 0, 0, 0.2231]], "relaxed_in": "r²SCAN+rVV10", "starting_structure": "a calculated one from the Alexandria database"}, "values": {"mean_charges_e": {"Zr": 1.76, "B": -2.15, "Br": -0.68}, "mean_basin_volumes_Å3": {"Zr": 13.6, "B": 17.8, "Br": 30.1}}, "ground_state": {"method": "r²SCAN+rVV10", "program": "our DFT code", "energy_above_hull_meV_per_atom": 0, "magnetic_order": "none"}, "run_times": {"this_property": ["Our DFT code, r²SCAN+rVV10 single point with Bader charges (5 atoms, 1,024 k-points): 18 s on 4 vCPUs (Intel Xeon)."]}}